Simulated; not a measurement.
{"material": "amorphous SiO₂/largely crystalline HfO₂ with an oxide layer of 50% Gd and 50% Zr", "family": "dipole layers between amorphous silica and largely crystalline hafnia", "design": {"dopant": "Gd", "codopant": "Zr", "share": 50}, "added_cations_1e14_per_cm2": {"Gd": 3.63, "Zr": 3.63}, "method": "Learned potentials made this structure. NEP89 quenched the two films, and PET-MAD relaxed them, and then, with every mass set to 25 u, melted the middle of the stack at 5000 K, held it at 3200 K for 4.5 ps, cooled it to 1400 K in 9 ps and then to 100 K, and relaxed it. r²SCAN in VASP at 420 eV (PAW, Γ point, dipole correction) then relaxed it for up to 12 steps, towards 0.12 eV/Å. Atoms tagged 0 stayed where the potentials put them, and those tagged 2 moved as one body. A threshold shift is the vacuum step of a blank, which is the same stack with a layer of HfO₂, less this stack's. The learned potential is poor for open 4f shells, so it melted Y in place of Gd, and only the DFT relaxation tells the two apart. There Gd is trivalent, with its 4f electrons held in the core, so their levels are left out of the gap. Our DFT code has no PAW file of Eu, Gd or Yb with 4f in the core, so VASP calculated these cells. The undoped ones are our DFT code's.", "check_against_measurements": "This method missed its check: for six elements, differences between mean shifts were 0.32 V off, where 0.25 was allowed and predicting no change gives 0.44. That supports a large change's direction, and not its size. The other quantities are unchecked. Measured with Gd alone, in other stacks: about −0.35 V from a cap of unknown dose, though +0.11 V without the gate's silicon overlayer (Caraveo-Frescas et al., Applied Physics Letters, 2012). No measured shift was compared for Zr.", "limits": "There is no silicon channel, gate metal or fixed charge, and the layer was put at the interface by hand. The potentials have no explicit long-range electrostatics. PET-MAD's energies favour large dipoles more than r²SCAN's do, so it probably exaggerates differences between layers. The slab's free faces can set its gap. The melt's height is fixed by an assumed volume for each oxide, which the added thickness mostly repeats.", "note": "This is one small glass. Its step scatters from glass to glass by 0.6 to 1.2 V, depending on the layer, so only the mean of many is a prediction. A state's shares are of its weight inside VASP's PAW spheres, and another division would give other shares.", "zero_of_the_shifts": "The blank only adds HfO₂ to HfO₂, which should shift nothing, yet its vacuum step lies 0.26 ± 0.05 V from that of the stack with no layer, for an unknown cause. So the zero of these shifts is unsure by about that much, and those from the blank were mostly more negative than the measured ones. This layer's mean shift is negative from the blank and positive from the stack with no layer, so the calculation doesn't show which way it moves a threshold.", "threshold_shift_of_all_cells_V": {"mean": -0.202, "standard_error": 0.063, "cells": 128, "mean_from_the_stack_with_no_layer": 0.063}, "r2SCAN": {"vacuum_step_hafnia_less_silica_eV": -0.879, "slab_gap_eV": 4.139, "highest_filled_state_shares": {"O": 0.93, "Si": 0.0, "Hf": 0.07, "Gd": 0.0, "Zr": 0.0}, "lowest_empty_state_shares": {"O": 0.13, "Si": 0.0, "Hf": 0.66, "Gd": 0.01, "Zr": 0.2}, "threshold_shift_V": 0.112, "largest_force_left_eV_per_angstrom": 0.88, "dopants": {"Gd": {"effective_coordination_number": 4.98, "oxygen_bond_angstrom": 2.263, "share_of_its_oxygens_on_Si": 0.75, "share_of_its_oxygens_on_Hf": 0.5}, "Zr": {"effective_coordination_number": 5.34, "oxygen_bond_angstrom": 2.097, "share_of_its_oxygens_on_Si": 0.3, "share_of_its_oxygens_on_Hf": 0.78}}, "Si_O_Si_bridges": 38, "oxygens_on_one_Si": 20, "O_O_bonds": 0}, "structure_from_the_learned_potentials": {"cell_angstrom": [10.5, 10.5, 29.0], "elements": "O Si Si O O Si Si O O Si O O O O O O Si Si O O O O O Si O O O O O Si O O Si Si Si O O O O O Si O Si O O Si O Si O O O O O O Si Si Si O Si O Si O O O O O Si Si Si O O O O O Hf O O O O O Hf O Hf O Hf O O O O Hf O O O O O Hf O Hf Hf O Hf O O Hf Hf O O O O Hf O O Hf O O Hf Hf O Hf Hf O Hf Hf O O O Hf O O O O Hf O Hf O O Hf Hf O O O O O O Gd Zr O Gd O O O O O O Zr Zr Zr O O O O O O Gd O Gd", "tags": "1000100101101101111100110000111110100111001011001001100111001011001001112222122121212212112222211222212112121122122112121111112121122112221111111111111111111111111111", "positions_angstrom": [[0.555, 2.217, 10.443], [0.858, 0.258, 6.433], [0.683, 7.931, 6.085], [0.767, 7.976, 7.716], [5.348, 3.46, 11.227], [5.648, 7.048, 6.34], [1.409, 3.101, 6.498], [4.278, 0.395, 12.33], [6.904, 7.275, 5.288], [3.06, 1.28, 11.826], [2.048, 6.574, 11.879], [8.52, 2.298, 7.961], [4.164, 3.904, 8.835], [6.969, 10.434, 11.678], [2.857, 6.079, 7.805], [0.314, 9.859, 18.15], [4.686, 5.056, 14.429], [4.719, 2.785, 9.913], [10.4, 6.68, 10.411], [1.737, 8.448, 10.015], [10.346, 3.455, 6.24], [1.143, 9.414, 5.551], [0.31, 8.388, 12.418], [0.974, 7.578, 11.195], [4.306, 6.373, 5.684], [8.108, 4.556, 6.739], [7.948, 8.412, 7.372], [8.141, 2.042, 5.488], [7.907, 8.022, 11.458], [7.32, 2.426, 9.085], [8.531, 5.053, 11.358], [10.078, 4.324, 9.3], [0.605, 3.075, 16.437], [8.178, 8.204, 5.752], [6.711, 8.948, 10.999], [1.36, 10.481, 7.956], [1.685, 6.778, 5.558], [3.407, 1.895, 10.36], [6.475, 9.26, 9.405], [5.186, 3.488, 14.39], [8.206, 0.493, 6.041], [6.148, 6.028, 7.488], [7.996, 1.143, 11.827], [6.993, 0.261, 7.136], [2.753, 2.461, 12.93], [9.397, 4.944, 14.827], [1.627, 2.932, 8.085], [8.802, 3.104, 6.564], [10.356, 10.058, 9.803], [5.395, 8.51, 7.069], [6.852, 3.969, 8.99], [8.009, 2.117, 10.524], [4.086, 6.164, 10.248], [9.749, 0.4, 6.555], [2.838, 5.842, 6.211], [0.916, 3.442, 9.434], [9.3, 5.572, 10.074], [7.682, 0.99, 16.234], [6.639, 9.308, 7.805], [1.596, 1.596, 5.865], [0.276, 0.656, 10.939], [2.412, 4.269, 5.926], [5.342, 8.42, 11.764], [5.812, 1.783, 9.149], [9.667, 7.594, 5.562], [8.064, 9.692, 5.046], [3.317, 5.241, 9.189], [0.899, 9.18, 8.806], [7.376, 5.182, 8.056], [8.321, 6.141, 8.922], [9.545, 0.668, 12.009], [2.012, 4.507, 10.083], [4.564, 6.571, 22.142], [4.234, 8.32, 23.953], [3.085, 10.071, 23.527], [7.043, 4.821, 23.907], [8.273, 5.189, 19.621], [9.487, 8.324, 23.95], [7.086, 10.074, 21.947], [3.161, 0.546, 19.052], [0.422, 1.321, 22.421], [6.054, 10.346, 18.199], [5.678, 4.82, 22.429], [0.482, 8.248, 20.356], [3.088, 3.07, 23.525], [1.791, 4.826, 23.903], [6.833, 9.108, 14.312], [7.091, 6.565, 21.945], [10.305, 1.683, 16.476], [1.799, 9.74, 19.717], [4.562, 3.071, 22.134], [4.56, 10.073, 22.143], [9.813, 6.574, 22.137], [1.789, 1.321, 23.893], [9.486, 4.826, 23.954], [3.574, 2.02, 14.947], [5.824, 8.448, 20.315], [8.342, 6.571, 23.53], [5.676, 1.323, 22.432], [9.484, 1.317, 23.949], [8.34, 3.072, 23.535], [7.543, 2.041, 13.103], [1.836, 3.075, 21.941], [7.369, 3.312, 19.853], [10.189, 1.246, 18.463], [7.092, 3.071, 21.949], [5.98, 1.339, 20.294], [9.812, 3.075, 22.145], [8.426, 1.467, 19.363], [7.131, 9.914, 19.831], [9.806, 10.071, 22.132], [7.045, 8.32, 23.899], [4.727, 4.529, 17.866], [1.836, 10.068, 21.94], [1.84, 6.57, 21.941], [4.749, 1.473, 18.602], [9.867, 6.655, 19.74], [4.231, 1.325, 23.953], [3.515, 7.541, 17.116], [3.088, 6.57, 23.528], [8.232, 8.019, 19.72], [6.694, 9.695, 16.289], [6.653, 6.608, 19.791], [9.174, 6.545, 14.935], [5.867, 4.755, 20.323], [4.818, 8.749, 16.179], [0.427, 4.825, 22.426], [5.441, 6.409, 18.211], [1.793, 8.323, 23.897], [2.997, 0.165, 14.701], [3.511, 8.173, 13.545], [8.34, 10.07, 23.529], [7.042, 1.325, 23.908], [4.108, 6.81, 12.162], [4.349, 2.496, 16.814], [4.233, 4.817, 23.948], [0.426, 8.324, 22.422], [5.674, 8.322, 22.429], [3.884, 3.238, 19.309], [10.067, 9.187, 14.934], [0.482, 4.987, 20.307], [0.907, 3.072, 18.12], [10.349, 4.576, 13.568], [5.451, 0.879, 14.887], [8.74, 8.14, 13.485], [10.163, 8.36, 16.763], [3.332, 5.261, 13.561], [6.951, 4.211, 12.401], [1.826, 7.974, 16.105], [7.931, 4.147, 14.686], [0.685, 1.106, 20.178], [10.337, 6.748, 17.904], [4.472, 5.495, 15.97], [1.939, 3.055, 15.545], [2.038, 4.028, 19.477], [4.884, 9.647, 13.752], [6.965, 2.29, 15.075], [6.382, 3.272, 18.158], [10.14, 4.335, 16.158], [8.191, 8.734, 17.056], [1.678, 0.348, 11.736], [5.658, 5.887, 13.362], [2.912, 8.395, 18.723], [1.586, 9.116, 14.171], [2.864, 5.359, 18.257], [1.639, 4.404, 12.561]]}, "structure_after_r2SCAN": {"cell_angstrom": [10.5, 10.5, 29.0], "elements": "O Si Si O O Si Si O O Si O O O O O O Si Si O O O O O Si O O O O O Si O O Si Si Si O O O O O Si O Si O O Si O Si O O O O O O Si Si Si O Si O Si O O O O O Si Si Si O O O O O Hf O O O O O Hf O Hf O Hf O O O O Hf O O O O O Hf O Hf Hf O Hf O O Hf Hf O O O O Hf O O Hf O O Hf Hf O Hf Hf O Hf Hf O O O Hf O O O O Hf O Hf O O Hf Hf O O O O O O Gd Zr O Gd O O O O O O Zr Zr Zr O O O O O O Gd O Gd", "tags": "1000100101101101111100110000111110100111001011001001100111001011001001112222122121212212112222211222212112121122122112121111112121122112221111111111111111111111111111", "positions_angstrom": [[0.631, 2.195, 10.428], [0.858, 0.258, 6.433], [0.683, 7.931, 6.085], [0.767, 7.976, 7.716], [5.292, 3.373, 11.123], [5.648, 7.048, 6.34], [1.409, 3.101, 6.498], [4.387, 0.534, 12.436], [6.904, 7.275, 5.288], [3.165, 1.242, 11.671], [2.128, 6.558, 11.767], [8.52, 2.298, 7.961], [4.173, 3.86, 8.732], [7.045, 10.497, 11.612], [2.857, 6.079, 7.805], [0.67, 9.612, 17.641], [4.803, 5.074, 14.238], [4.735, 2.713, 9.778], [10.475, 6.722, 10.292], [1.825, 8.481, 9.96], [10.346, 3.455, 6.24], [1.143, 9.414, 5.551], [0.389, 8.387, 12.302], [1.072, 7.565, 11.099], [4.306, 6.373, 5.684], [8.108, 4.556, 6.739], [7.948, 8.412, 7.372], [8.141, 2.042, 5.488], [8.014, 8.09, 11.242], [7.356, 2.437, 9.098], [8.548, 5.246, 11.365], [10.103, 4.312, 9.373], [0.8, 2.851, 15.918], [8.178, 8.204, 5.752], [6.779, 9.019, 10.947], [1.36, 10.481, 7.956], [1.685, 6.778, 5.558], [3.493, 1.696, 10.151], [6.432, 9.312, 9.38], [5.329, 3.516, 14.163], [8.206, 0.493, 6.041], [6.148, 6.028, 7.488], [8.085, 1.184, 11.868], [6.993, 0.261, 7.136], [2.815, 2.48, 12.663], [9.365, 4.946, 14.819], [1.627, 2.932, 8.085], [8.802, 3.104, 6.564], [10.364, 10.039, 9.809], [5.395, 8.51, 7.069], [6.852, 3.969, 8.99], [8.039, 2.197, 10.556], [4.184, 6.144, 10.165], [9.749, 0.4, 6.555], [2.838, 5.842, 6.211], [0.957, 3.447, 9.448], [9.34, 5.627, 10.044], [8.109, 1.07, 15.974], [6.639, 9.308, 7.805], [1.596, 1.596, 5.865], [0.348, 0.647, 10.914], [2.412, 4.269, 5.926], [5.44, 8.467, 11.735], [5.883, 1.749, 9.066], [9.667, 7.594, 5.562], [8.064, 9.692, 5.046], [3.363, 5.21, 9.154], [0.899, 9.18, 8.806], [7.376, 5.182, 8.056], [8.37, 6.135, 8.862], [9.646, 0.707, 12.003], [2.086, 4.483, 10.068], [4.83, 6.289, 21.528], [4.5, 8.038, 23.339], [3.352, 9.788, 22.913], [7.309, 4.539, 23.292], [8.491, 4.822, 19.055], [9.753, 8.041, 23.336], [7.352, 9.792, 21.333], [3.293, 0.333, 18.45], [0.688, 1.039, 21.806], [6.17, 10.101, 17.712], [5.944, 4.538, 21.814], [0.723, 7.943, 19.761], [3.354, 2.788, 22.91], [2.057, 4.544, 23.289], [7.084, 9.045, 14.081], [7.358, 6.283, 21.331], [10.808, 1.303, 15.768], [2.044, 9.442, 19.16], [4.828, 2.789, 21.52], [4.826, 9.791, 21.528], [10.079, 6.292, 21.523], [2.055, 1.039, 23.279], [9.752, 4.544, 23.339], [3.766, 2.022, 14.593], [6.158, 8.148, 19.715], [8.608, 6.289, 22.916], [5.943, 1.041, 21.818], [9.75, 1.034, 23.334], [8.606, 2.79, 22.921], [7.642, 2.105, 13.102], [2.102, 2.793, 21.326], [7.562, 2.915, 19.221], [10.409, 0.931, 17.784], [7.358, 2.789, 21.335], [6.203, 1.225, 19.66], [10.078, 2.793, 21.531], [8.708, 1.302, 18.768], [7.506, 9.47, 19.093], [10.072, 9.789, 21.518], [7.311, 8.038, 23.285], [4.721, 4.367, 17.7], [2.102, 9.786, 21.326], [2.107, 6.288, 21.326], [4.893, 1.218, 18.04], [10.147, 6.227, 19.244], [4.497, 1.043, 23.339], [3.823, 7.452, 16.609], [3.354, 6.288, 22.914], [8.525, 7.547, 19.173], [7.116, 9.845, 15.942], [6.923, 6.278, 19.231], [9.115, 6.523, 15.195], [6.029, 4.457, 19.638], [5.048, 8.674, 15.694], [0.693, 4.543, 21.812], [5.527, 6.278, 17.797], [2.059, 8.041, 23.283], [3.18, 0.195, 14.699], [3.501, 8.27, 13.314], [8.606, 9.788, 22.915], [7.308, 1.043, 23.294], [4.164, 6.847, 12.038], [4.264, 2.556, 16.479], [4.499, 4.534, 23.334], [0.692, 8.042, 21.808], [5.94, 8.04, 21.814], [4.136, 2.83, 19.008], [10.022, 9.017, 14.741], [0.716, 4.562, 19.762], [1.092, 2.69, 17.549], [10.27, 4.954, 13.455], [5.706, 0.856, 14.965], [8.855, 7.836, 13.264], [10.379, 8.03, 16.45], [3.474, 5.299, 13.346], [6.979, 4.104, 12.26], [1.957, 7.889, 15.765], [7.886, 4.25, 14.605], [0.935, 0.991, 19.558], [10.623, 6.354, 17.426], [4.445, 5.502, 15.753], [2.052, 3.212, 14.956], [2.161, 3.24, 19.178], [5.028, 9.561, 13.708], [7.053, 2.456, 15.262], [6.593, 2.998, 17.393], [10.108, 3.955, 15.908], [8.512, 9.144, 17.204], [1.78, 0.291, 11.665], [5.774, 5.948, 13.213], [3.25, 8.159, 18.296], [1.605, 9.348, 14.003], [2.929, 4.823, 18.128], [1.649, 4.416, 12.624]]}, "run_times": ["melt and quench of 2 cells with the learned potential PET-MAD, 64 runs (166 atoms): 2,068 to 4,930 s each on 4 vCPUs (AMD EPYC, Intel Xeon).", "r²SCAN relaxation in VASP, 128 runs (166 atoms): 1,004 to 11,550 s each on 16 vCPUs (AMD EPYC, Intel Xeon).", "HSE06 single point in VASP, 4 runs (166 atoms): 1,607 to 2,056 s each on 16 vCPUs (AMD EPYC, Intel Xeon)."]}